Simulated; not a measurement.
{"formula": "Pb2B2O5", "space_group": "P1", "property": "infrared spectrum", "method": {"name": "r²SCAN, from the harmonic vibrations at Γ and the Born charges", "program": "dft", "known_error": "In our tests of r²SCAN on 200 measured infrared and Raman lines of 41 crystals, half of the frequencies were within 1.6% and nine in ten within 7%, soft ones worst, but no intensity was compared with a measurement."}, "notes": ["By symmetry, the optical modes are 78A, seen in both Raman and infrared spectra.", "Only a few kinds of bond are examined in naming a mode's motion, so it may also stretch others.", "The lines are at their harmonic, transverse frequencies. Stability away from Γ wasn't calculated. Intensities are areas, averaged over directions and for a mole of the formula as it's written. A relative one has the largest as 100. Only the main shares of the kinetic energy are given.", "r²SCAN can greatly overstate the polar distortion of a salt of Pb or Bi, and the frequencies and the static permittivity may then be well off.", "The values leave out spin–orbit coupling.", "The remaining notes are on the crystal's structure and ground state.", "The gap in r²SCAN is typically 20 to 30% too narrow, by our tests.", "With spin–orbit coupling a gap in r²SCAN is usually too narrow, so it needn't be nearer the real one than the gap without."], "caution": "Some of these results are doubtful; see the notes after them.", "values": {"infrared_active_lines": 78, "strongest_line_cm-1": 1336, "its_intensity_km_per_mol": 987, "total_intensity_km_per_mol": 8915, "highest_polar_longitudinal_frequency_cm-1": 1381, "lines": [{"frequency_cm-1": 41, "symmetry": "A", "relative_intensity": 0, "raman_active": true, "kinetic_energy": "Pb 93%"}, {"frequency_cm-1": 47, "symmetry": "A", "relative_intensity": 0, "raman_active": true, "kinetic_energy": "Pb 95%"}, {"frequency_cm-1": 53, "symmetry": "A", "relative_intensity": 0, "raman_active": true, "kinetic_energy": "Pb 96%"}, {"frequency_cm-1": 56, "symmetry": "A", "relative_intensity": 0, "raman_active": true, "kinetic_energy": "Pb 93%"}, {"frequency_cm-1": 63, "symmetry": "A", "relative_intensity": 0, "raman_active": true, "kinetic_energy": "Pb 97%"}, {"frequency_cm-1": 70, "symmetry": "A", "relative_intensity": 2, "raman_active": true, "kinetic_energy": "Pb 92%"}, {"frequency_cm-1": 72, "symmetry": "A", "relative_intensity": 0, "raman_active": true, "kinetic_energy": "Pb 92%"}, {"frequency_cm-1": 81, "symmetry": "A", "relative_intensity": 2, "raman_active": true, "kinetic_energy": "Pb 89%"}, {"frequency_cm-1": 84, "symmetry": "A", "relative_intensity": 0, "raman_active": true, "kinetic_energy": "Pb 93%"}, {"frequency_cm-1": 94, "symmetry": "A", "relative_intensity": 0, "raman_active": true, "kinetic_energy": "Pb 94%"}, {"frequency_cm-1": 97, "symmetry": "A", "relative_intensity": 0, "raman_active": true, "kinetic_energy": "Pb 93%"}, {"frequency_cm-1": 99, "symmetry": "A", "relative_intensity": 0, "raman_active": true, "kinetic_energy": "Pb 89%"}, {"frequency_cm-1": 108, "symmetry": "A", "relative_intensity": 0, "raman_active": true, "kinetic_energy": "Pb 77%, O 21%"}, {"frequency_cm-1": 110, "symmetry": "A", "relative_intensity": 2, "raman_active": true, "kinetic_energy": "Pb 85%"}, {"frequency_cm-1": 116, "symmetry": "A", "relative_intensity": 3, "raman_active": true, "kinetic_energy": "O 52%, Pb 44%"}, {"frequency_cm-1": 131, "symmetry": "A", "relative_intensity": 6, "raman_active": true, "kinetic_energy": "Pb 57%, O 37%"}, {"frequency_cm-1": 135, "symmetry": "A", "relative_intensity": 16, "raman_active": true, "kinetic_energy": "O 67%, Pb 20%"}, {"frequency_cm-1": 149, "symmetry": "A", "relative_intensity": 1, "raman_active": true, "kinetic_energy": "O 62%, Pb 26%"}, {"frequency_cm-1": 151, "symmetry": "A", "relative_intensity": 7, "raman_active": true, "kinetic_energy": "O 61%, Pb 29%"}, {"frequency_cm-1": 162, "symmetry": "A", "relative_intensity": 18, "raman_active": true, "kinetic_energy": "O 72%, Pb 18%"}, {"frequency_cm-1": 176, "symmetry": "A", "relative_intensity": 3, "raman_active": true, "kinetic_energy": "O 67%, Pb 22%"}, {"frequency_cm-1": 197, "symmetry": "A", "relative_intensity": 1, "raman_active": true, "kinetic_energy": "O 82%"}, {"frequency_cm-1": 203, "symmetry": "A", "relative_intensity": 14, "raman_active": true, "kinetic_energy": "O 81%"}, {"frequency_cm-1": 206, "symmetry": "A", "relative_intensity": 8, "raman_active": true, "kinetic_energy": "O 80%"}, {"frequency_cm-1": 227, "symmetry": "A", "relative_intensity": 7, "raman_active": true, "kinetic_energy": "O 89%"}, {"frequency_cm-1": 235, "symmetry": "A", "relative_intensity": 1, "raman_active": true, "kinetic_energy": "O 84%"}, {"frequency_cm-1": 260, "symmetry": "A", "relative_intensity": 5, "raman_active": true, "kinetic_energy": "O 85%"}, {"frequency_cm-1": 271, "symmetry": "A", "relative_intensity": 1, "raman_active": true, "kinetic_energy": "O 91%"}, {"frequency_cm-1": 299, "symmetry": "A", "relative_intensity": 5, "raman_active": true, "kinetic_energy": "O 88%"}, {"frequency_cm-1": 306, "symmetry": "A", "relative_intensity": 6, "raman_active": true, "kinetic_energy": "O 91%"}, {"frequency_cm-1": 333, "symmetry": "A", "relative_intensity": 4, "raman_active": true, "kinetic_energy": "O 92%"}, {"frequency_cm-1": 348, "symmetry": "A", "relative_intensity": 6, "raman_active": true, "kinetic_energy": "O 95%"}, {"frequency_cm-1": 357, "symmetry": "A", "relative_intensity": 9, "raman_active": true, "kinetic_energy": "O 94%"}, {"frequency_cm-1": 363, "symmetry": "A", "relative_intensity": 0, "raman_active": true, "kinetic_energy": "O 94%"}, {"frequency_cm-1": 375, "symmetry": "A", "relative_intensity": 7, "raman_active": true, "kinetic_energy": "O 91%"}, {"frequency_cm-1": 402, "symmetry": "A", "relative_intensity": 10, "raman_active": true, "kinetic_energy": "O 94%"}, {"frequency_cm-1": 415, "symmetry": "A", "relative_intensity": 4, "raman_active": true, "kinetic_energy": "O 97%"}, {"frequency_cm-1": 417, "symmetry": "A", "relative_intensity": 19, "raman_active": true, "kinetic_energy": "O 95%"}, {"frequency_cm-1": 442, "symmetry": "A", "relative_intensity": 0, "raman_active": true, "kinetic_energy": "O 91%"}, {"frequency_cm-1": 449, "symmetry": "A", "relative_intensity": 3, "raman_active": true, "kinetic_energy": "O 96%"}, {"frequency_cm-1": 460, "symmetry": "A", "relative_intensity": 5, "raman_active": true, "kinetic_energy": "O 89%"}, {"frequency_cm-1": 478, "symmetry": "A", "relative_intensity": 0, "raman_active": true, "kinetic_energy": "O 89%"}, {"frequency_cm-1": 489, "symmetry": "A", "relative_intensity": 1, "raman_active": true, "kinetic_energy": "O 84%, B 15%"}, {"frequency_cm-1": 504, "symmetry": "A", "relative_intensity": 2, "raman_active": true, "kinetic_energy": "O 84%, B 15%"}, {"frequency_cm-1": 539, "symmetry": "A", "relative_intensity": 0, "raman_active": true, "kinetic_energy": "O 87%"}, {"frequency_cm-1": 552, "symmetry": "A", "relative_intensity": 4, "raman_active": true, "kinetic_energy": "O 82%, B 18%"}, {"frequency_cm-1": 568, "symmetry": "A", "relative_intensity": 0, "raman_active": true, "kinetic_energy": "O 88%"}, {"frequency_cm-1": 585, "symmetry": "A", "relative_intensity": 1, "raman_active": true, "kinetic_energy": "O 84%, B 16%"}, {"frequency_cm-1": 604, "symmetry": "A", "relative_intensity": 7, "raman_active": true, "kinetic_energy": "O 80%, B 20%"}, {"frequency_cm-1": 632, "symmetry": "A", "relative_intensity": 2, "raman_active": true, "kinetic_energy": "O 71%, B 29%"}, {"frequency_cm-1": 644, "symmetry": "A", "relative_intensity": 4, "raman_active": true, "kinetic_energy": "O 86%"}, {"frequency_cm-1": 667, "symmetry": "A", "relative_intensity": 4, "raman_active": true, "kinetic_energy": "O 86%"}, {"frequency_cm-1": 691, "symmetry": "A", "relative_intensity": 0, "raman_active": true, "kinetic_energy": "B 57%, O 43%"}, {"frequency_cm-1": 701, "symmetry": "A", "relative_intensity": 3, "raman_active": true, "kinetic_energy": "O 74%, B 26%"}, {"frequency_cm-1": 709, "symmetry": "A", "relative_intensity": 11, "raman_active": true, "kinetic_energy": "B 55%, O 45%"}, {"frequency_cm-1": 712, "symmetry": "A", "relative_intensity": 8, "raman_active": true, "kinetic_energy": "B 51%, O 49%"}, {"frequency_cm-1": 726, "symmetry": "A", "relative_intensity": 0, "raman_active": true, "kinetic_energy": "O 85%, B 15%"}, {"frequency_cm-1": 748, "symmetry": "A", "relative_intensity": 5, "raman_active": true, "kinetic_energy": "O 88%"}, {"frequency_cm-1": 767, "symmetry": "A", "relative_intensity": 1, "raman_active": true, "kinetic_energy": "O 74%, B 26%"}, {"frequency_cm-1": 832, "symmetry": "A", "relative_intensity": 8, "raman_active": true, "kinetic_energy": "B 51%, O 49%", "motion": "stretches B–O"}, {"frequency_cm-1": 850, "symmetry": "A", "relative_intensity": 4, "raman_active": true, "kinetic_energy": "B 52%, O 48%", "motion": "stretches B–O"}, {"frequency_cm-1": 869, "symmetry": "A", "relative_intensity": 12, "raman_active": true, "kinetic_energy": "B 62%, O 38%", "motion": "stretches B–O"}, {"frequency_cm-1": 880, "symmetry": "A", "relative_intensity": 13, "raman_active": true, "kinetic_energy": "B 63%, O 37%", "motion": "stretches B–O"}, {"frequency_cm-1": 886, "symmetry": "A", "relative_intensity": 74, "raman_active": true, "kinetic_energy": "O 57%, B 43%", "motion": "stretches B–O"}, {"frequency_cm-1": 904, "symmetry": "A", "relative_intensity": 80, "raman_active": true, "kinetic_energy": "B 61%, O 39%", "motion": "stretches B–O"}, {"frequency_cm-1": 910, "symmetry": "A", "relative_intensity": 15, "raman_active": true, "kinetic_energy": "B 66%, O 34%", "motion": "stretches B–O"}, {"frequency_cm-1": 940, "symmetry": "A", "relative_intensity": 56, "raman_active": true, "kinetic_energy": "B 60%, O 40%", "motion": "stretches B–O"}, {"frequency_cm-1": 958, "symmetry": "A", "relative_intensity": 97, "raman_active": true, "kinetic_energy": "O 51%, B 49%", "motion": "stretches B–O"}, {"frequency_cm-1": 983, "symmetry": "A", "relative_intensity": 8, "raman_active": true, "kinetic_energy": "B 60%, O 40%", "motion": "stretches B–O"}, {"frequency_cm-1": 991, "symmetry": "A", "relative_intensity": 25, "raman_active": true, "kinetic_energy": "B 61%, O 39%", "motion": "stretches B–O"}, {"frequency_cm-1": 1020, "symmetry": "A", "relative_intensity": 20, "raman_active": true, "kinetic_energy": "B 74%, O 26%", "motion": "stretches B–O"}, {"frequency_cm-1": 1030, "symmetry": "A", "relative_intensity": 34, "raman_active": true, "kinetic_energy": "O 65%, B 35%", "motion": "stretches B–O"}, {"frequency_cm-1": 1046, "symmetry": "A", "relative_intensity": 12, "raman_active": true, "kinetic_energy": "O 54%, B 46%", "motion": "stretches B–O"}, {"frequency_cm-1": 1078, "symmetry": "A", "relative_intensity": 12, "raman_active": true, "kinetic_energy": "B 76%, O 24%", "motion": "stretches B–O"}, {"frequency_cm-1": 1258, "symmetry": "A", "relative_intensity": 44, "raman_active": true, "kinetic_energy": "B 70%, O 29%", "motion": "stretches B–O"}, {"frequency_cm-1": 1269, "symmetry": "A", "relative_intensity": 42, "raman_active": true, "kinetic_energy": "B 70%, O 30%", "motion": "stretches B–O"}, {"frequency_cm-1": 1315, "symmetry": "A", "relative_intensity": 7, "raman_active": true, "kinetic_energy": "B 76%, O 24%", "motion": "stretches B–O"}, {"frequency_cm-1": 1336, "symmetry": "A", "relative_intensity": 100, "raman_active": true, "kinetic_energy": "B 75%, O 25%", "motion": "stretches B–O"}]}, "structure": {"cell": {"a": 6.999, "b": 7.243, "c": 7.843, "alpha": 76.39, "beta": 76.63, "gamma": 73.66}, "sites": [["Pb", "1a", 0, 0, 0], ["Pb", "1a", 0.0168, 0.0841, 0.4871], ["Pb", "1a", 0.1926, 0.5564, 0.328], ["Pb", "1a", 0.566, 0.9541, 0.8559], ["Pb", "1a", 0.6642, 0.4707, 0.6621], ["Pb", "1a", 0.7514, 0.4872, 0.1711], ["B", "1a", 0.0431, 0.6396, 0.7983], ["B", "1a", 0.1895, 0.3099, 0.6991], ["B", "1a", 0.2023, 0.3453, 0.0069], ["B", "1a", 0.4906, 0.8596, 0.3942], ["B", "1a", 0.5234, 0.1634, 0.1583], ["B", "1a", 0.53, 0.1572, 0.4825], ["O", "1a", 0.0334, 0.2586, 0.0983], ["O", "1a", 0.0455, 0.1889, 0.7305], ["O", "1a", 0.0782, 0.5215, 0.6735], ["O", "1a", 0.117, 0.562, 0.9557], ["O", "1a", 0.305, 0.266, 0.8427], ["O", "1a", 0.3255, 0.2877, 0.5236], ["O", "1a", 0.3445, 0.3235, 0.1262], ["O", "1a", 0.4699, 0.9702, 0.2272], ["O", "1a", 0.4866, 0.6675, 0.4335], ["O", "1a", 0.5153, 0.9504, 0.5223], ["O", "1a", 0.614, 0.2102, 0.2933], ["O", "1a", 0.6627, 0.1712, 0.5965], ["O", "1a", 0.6709, 0.1463, 0.9938], ["O", "1a", 0.9023, 0.4318, 0.407], ["O", "1a", 0.9314, 0.8271, 0.7695]], "relaxed_in": "r²SCAN", "starting_structure": "a calculated one from the Materials Project"}, "ground_state": {"method": "r²SCAN", "program": "dft", "energy_above_hull_meV_per_atom": 0, "magnetic_order": "none"}, "notes_on_the_results": {"notes": ["The second strongest line, at 958 cm⁻¹, is 97% as strong as the strongest, so a small error could make them change places.", "The Born charges, as means over directions and each element's atoms, are 2.91 for Pb, 2.52 for B and −2.17 for O. A line's dipole needn't follow from the mean Born charges, since their principal values run from 2.17 to 3.64 for Pb, from 0.38 to 4.04 for B and from −3.40 to −0.96 for O."]}, "run_times": {"this_property": ["r²SCAN DFPT Γ-point phonons, permittivity and Born charges with their ground state (27 atoms, 36 k-points, further k-points of its own for the field's response): 1.8 min on 16 vCPUs (AMD EPYC)."]}}